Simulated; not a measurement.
{"formula": "SnSbO2Br", "space_group": "Cmcm", "property": "Mössbauer parameters", "of": {"nucleus": "119Sn"}, "method": {"name": "r²SCAN", "program": "dft", "known_error": "In our tests its isomer shifts missed 27 measured ones by 0.12 mm/s on average, and its splittings were typically a quarter off, and too large for tin(II)."}, "notes": ["The parameters are for atoms at rest. Velocities are for the γ ray of 23.87 keV. The splitting has the sign of eQVzz, for the excited level's tabulated quadrupole moment Q of −132 mb (Stone, IAEA, INDC(NDS)-0833, 2021).", "The isomer shift is against CaSnO₃ or SnO₂, from the density at the nucleus by a straight line that is fitted to the measured shifts of 27 sites. How well it ranks similar crystals hasn't been tested.", "Spin–orbit coupling is left out, which can move the gradients at and beside Sn and Sb. In our tests it moved some heavy elements' by next to nothing, and Bi's in Bi₂Se₃ by over half.", "The remaining notes are on the crystal's structure and ground state.", "The gap in r²SCAN is typically 20 to 30% too narrow, by our tests."], "values": {"sites": {"Sn": {"isomer_shift_mm_per_s": 4.08, "quadrupole_splitting_mm_per_s": 0.41, "Vzz_1e21_V_per_m2": -4.9, "asymmetry": 0.07, "Vzz_axis": "along b"}}}, "structure": {"cell": {"a": 5.561, "b": 12.684, "c": 5.471}, "sites": [["Sn", "4c", 0, 0.1035, 0.25], ["Sb", "4c", 0, 0.4195, 0.25], ["O", "8e", 0.2678, 0, 0], ["Br", "4c", 0, 0.7558, 0.25]], "relaxed_in": "r²SCAN", "starting_structure": "a calculated one from the Alexandria database"}, "ground_state": {"method": "r²SCAN", "program": "dft", "energy_above_hull_meV_per_atom": 81, "magnetic_order": "none"}, "notes_on_the_results": {"notes": ["By Löwdin's projections, Sn's valence shell holds 1.88 s and 1.31 p electrons, of which the p orbital along the axis of Vzz holds 0.48 electrons, and the two across it 0.42 each on average. These counts move charge from anions to cations, so they compare only between sites with like neighbours, and to about 0.03 electron. In our tests an imbalance of under 0.2 electron followed the gradient poorly. In a few test crystals an s electron was worth about +3.6 mm/s of shift, and a p electron −0.4."]}, "run_times": {"this_property": ["r²SCAN single point with electric field gradients (10 atoms, 200 k-points): 16 s on 4 vCPUs (Intel Xeon).", "r²SCAN single point (10 atoms, 200 k-points): 23 s on 4 vCPUs (Intel Xeon).", "Together these used 2.6 vCPU-minutes."]}}